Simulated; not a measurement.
{"material": "amorphous SiO₂/largely crystalline HfO₂ with an oxide layer of 75% P and 25% Pr", "family": "dipole layers between amorphous silica and largely crystalline hafnia", "design": {"dopant": "P", "codopant": "Pr", "share": 25}, "added_cations_1e14_per_cm2": {"P": 5.44, "Pr": 1.81}, "method": "Learned potentials made this structure. NEP89 quenched the two films, and PET-MAD relaxed them, and then, with every mass set to 25 u, melted the middle of the stack at 5000 K, held it at 3200 K for 4.5 ps, cooled it to 1400 K in 9 ps and then to 100 K, and relaxed it. r²SCAN in our DFT code at 500 eV (PAW, Γ point, dipole correction) then relaxed it for up to 12 steps, towards 0.12 eV/Å. Atoms tagged 0 stayed where the potentials put them, and those tagged 2 moved as one body. The undoped stacks' and crystalline oxides' values were calculated beforehand in our DFT code, with the same PAW files. A threshold shift is the vacuum step of a blank, which is the same stack with a layer of HfO₂, less this stack's. The learned potential is poor for open 4f shells, so it melted La in place of Pr, and only the DFT relaxation tells the two apart. There Pr is trivalent, with its 4f electrons held in the core, so their levels are left out of the gap. In trials with P alone, no chain of bonds joined the silica to the hafnia in 3 of 16 cells. The shift of such a cell is that of two separate faces with the oxide between them, and not of a bonded gate stack.", "check_against_measurements": "This method missed its check: for six elements, differences between mean shifts were 0.32 V off, where 0.25 was allowed and predicting no change gives 0.44. That supports a large change's direction, and not its size. The other quantities are unchecked. No measured shift was compared for P. No measured shift was compared for Pr.", "limits": "There is no silicon channel, gate metal or fixed charge, and the layer was put at the interface by hand. The potentials have no explicit long-range electrostatics. PET-MAD's energies favour large dipoles more than r²SCAN's do, so it probably exaggerates differences between layers. The slab's free faces can set its gap. The melt's height is fixed by an assumed volume for each oxide, which the added thickness mostly repeats.", "note": "This is one small glass. Its step scatters from glass to glass by 0.6 to 1.2 V, depending on the layer, so only the mean of many is a prediction. A state's shares are as our DFT code divides it among the atoms, and another division would give other shares.", "caution": "Some of these results are doubtful; see the notes after them.", "zero_of_the_shifts": "The blank only adds HfO₂ to HfO₂, which should shift nothing, yet its vacuum step lies 0.26 ± 0.05 V from that of the stack with no layer, for an unknown cause. So the zero of these shifts is unsure by about that much, and those from the blank were mostly more negative than the measured ones.", "threshold_shift_of_all_cells_V": {"mean": -0.481, "standard_error": 0.098, "cells": 127, "mean_from_the_stack_with_no_layer": -0.208}, "r2SCAN": {"vacuum_step_hafnia_less_silica_eV": -1.834, "slab_gap_eV": 4.118, "highest_filled_state_shares": {"Si": 0.0, "O": 0.95, "Hf": 0.01, "P": 0.03, "Pr": 0.0}, "lowest_empty_state_shares": {"Si": 0.0, "O": 0.39, "Hf": 0.61, "P": 0.0, "Pr": 0.0}, "threshold_shift_V": 0.568, "largest_force_left_eV_per_angstrom": 0.069, "dopants": {"P": {"effective_coordination_number": 3.89, "oxygen_bond_angstrom": 1.538, "share_of_its_oxygens_on_Si": 0.14, "share_of_its_oxygens_on_Hf": 0.5}, "Pr": {"effective_coordination_number": 4.89, "oxygen_bond_angstrom": 2.403, "share_of_its_oxygens_on_Si": 0.5, "share_of_its_oxygens_on_Hf": 0.17}}, "Si_O_Si_bridges": 44, "oxygens_on_one_Si": 8, "O_O_bonds": 0}, "structure_from_the_learned_potentials": {"cell_angstrom": [10.5, 10.5, 30.0], "elements": "Si O Si O O O O O O Si O O Si O O O Si O O O Si O O O Si O O O O O Si O Si Si Si Si Si Si O O O O O Si Si O O O Si O O Si O Si Si O O Si O Si O O O O Si O O O O O Si O O O O Hf O O O O Hf O O Hf O Hf Hf O O O O O Hf O Hf O Hf O Hf Hf Hf O Hf O Hf O Hf O Hf O O Hf O O Hf O Hf O O O O O O Hf Hf Hf Hf O O O O Hf O O O O O O O O O Hf O O O O O P P O O O P O O O O Pr O P P O Pr O O O O P O O", "tags": "11010110011110111000000011111010111100011100100100101001100110111001000112222112122212121111211211121212221122211211221112111221122222221111221211111111111111111111111111", "positions_angstrom": [[6.589, 7.251, 12.12], [7.914, 0.963, 14.587], [9.562, 9.841, 6.445], [0.862, 6.259, 10.766], [8.583, 8.67, 5.837], [5.337, 8.249, 12.266], [3.881, 2.127, 11.013], [3.155, 3.699, 8.0], [9.185, 4.072, 5.74], [2.405, 5.868, 11.168], [2.206, 0.443, 9.936], [1.569, 2.107, 12.19], [7.718, 8.081, 9.644], [2.905, 9.26, 7.733], [3.824, 8.919, 10.211], [6.078, 3.19, 10.192], [2.572, 9.465, 9.345], [1.441, 1.63, 7.436], [7.373, 2.01, 5.92], [2.531, 6.176, 7.45], [7.741, 3.559, 6.371], [5.068, 5.57, 7.73], [2.299, 7.861, 5.51], [6.284, 1.317, 8.191], [1.923, 3.392, 13.156], [1.518, 2.893, 9.767], [9.292, 7.713, 9.801], [3.01, 7.132, 11.95], [9.322, 9.263, 14.319], [8.574, 0.166, 7.462], [7.612, 0.46, 10.979], [7.752, 3.458, 8.027], [3.812, 8.548, 11.819], [7.048, 2.468, 9.112], [5.394, 2.461, 11.527], [9.436, 0.319, 14.889], [7.122, 0.737, 6.935], [2.515, 6.272, 5.832], [0.587, 4.054, 7.456], [9.431, 0.234, 16.54], [8.153, 1.636, 9.992], [3.333, 5.55, 9.864], [2.121, 0.061, 5.532], [1.067, 1.28, 5.867], [9.168, 9.126, 12.685], [4.037, 5.784, 5.356], [10.129, 0.573, 5.532], [1.256, 8.583, 9.666], [3.575, 5.255, 8.284], [0.416, 9.106, 6.957], [7.939, 8.08, 12.651], [7.108, 8.424, 6.536], [10.466, 8.466, 12.001], [5.492, 5.781, 6.17], [1.964, 9.177, 6.407], [7.364, 9.572, 10.176], [6.26, 1.049, 11.666], [1.657, 3.068, 8.172], [7.347, 8.009, 8.095], [2.32, 1.847, 10.733], [6.878, 7.002, 10.536], [6.373, 9.893, 6.377], [3.143, 9.718, 12.687], [2.382, 4.601, 12.188], [0.224, 7.741, 10.547], [0.985, 2.749, 5.158], [1.237, 5.369, 5.284], [6.627, 6.083, 13.21], [6.233, 7.219, 5.904], [6.572, 4.59, 5.843], [0.334, 4.105, 5.855], [8.769, 0.062, 12.064], [6.615, 2.803, 15.635], [2.362, 8.205, 23.022], [0.599, 3.272, 24.837], [4.111, 7.091, 23.308], [5.856, 5.685, 22.823], [9.433, 7.477, 19.601], [2.422, 4.383, 18.927], [7.615, 0.465, 24.774], [5.986, 0.494, 20.583], [4.107, 3.276, 24.835], [0.605, 0.462, 24.78], [4.104, 1.84, 23.31], [8.011, 5.802, 18.552], [0.611, 7.088, 23.315], [9.167, 5.602, 20.618], [7.602, 3.274, 24.833], [10.221, 1.21, 18.69], [0.47, 9.797, 20.873], [0.632, 1.815, 21.182], [5.595, 9.076, 19.927], [9.353, 4.424, 24.41], [4.034, 5.502, 14.974], [5.888, 5.32, 20.803], [2.349, 0.428, 22.825], [9.422, 0.722, 20.734], [2.313, 6.989, 19.219], [4.203, 3.019, 18.702], [2.352, 4.423, 24.41], [2.282, 0.585, 20.682], [5.854, 2.956, 23.015], [0.791, 8.218, 19.735], [4.103, 5.715, 24.776], [0.6, 1.838, 23.308], [4.117, 8.523, 24.837], [7.491, 8.134, 19.47], [0.704, 6.627, 21.179], [5.856, 4.425, 24.404], [7.61, 8.524, 24.835], [5.861, 8.208, 23.013], [4.063, 8.065, 18.87], [10.338, 4.237, 19.777], [9.354, 5.684, 22.829], [2.57, 5.558, 20.632], [4.119, 1.196, 21.245], [9.364, 9.676, 24.406], [9.364, 8.206, 23.021], [4.225, 4.197, 20.654], [2.469, 1.883, 19.138], [8.031, 9.924, 20.056], [0.615, 8.521, 24.842], [6.23, 8.732, 15.249], [4.74, 3.562, 14.872], [0.92, 3.165, 18.573], [7.606, 1.84, 23.304], [5.863, 9.673, 24.405], [7.61, 4.429, 20.966], [2.745, 9.43, 19.606], [5.858, 0.431, 22.823], [7.602, 5.717, 24.782], [7.61, 7.091, 23.309], [4.107, 0.465, 24.778], [2.352, 2.952, 23.025], [9.359, 0.431, 22.818], [2.347, 5.68, 22.827], [2.854, 7.84, 15.024], [4.12, 3.139, 16.762], [4.141, 6.802, 21.042], [7.411, 6.97, 21.151], [0.605, 5.713, 24.787], [2.362, 9.674, 24.41], [7.647, 1.612, 21.202], [9.353, 2.958, 23.016], [1.41, 0.708, 16.878], [7.251, 8.62, 17.474], [2.987, 2.764, 14.209], [6.565, 1.32, 15.306], [0.56, 4.812, 15.537], [1.766, 5.726, 15.928], [0.781, 4.076, 14.169], [6.595, 0.372, 16.602], [3.187, 6.568, 15.727], [6.457, 5.664, 16.547], [0.236, 9.297, 18.061], [4.793, 9.269, 17.303], [5.235, 1.069, 14.627], [7.797, 6.884, 14.956], [5.812, 6.674, 18.908], [6.598, 5.542, 18.028], [6.16, 9.32, 16.626], [0.286, 0.895, 14.338], [2.588, 0.203, 14.556], [5.966, 4.309, 18.68], [9.814, 5.638, 15.404], [5.366, 3.292, 12.901], [0.473, 3.774, 16.678], [0.153, 0.215, 17.52], [3.742, 6.791, 17.134], [5.493, 1.565, 19.059]]}, "structure_after_r2SCAN": {"cell_angstrom": [10.5, 10.5, 30.0], "elements": "Si O Si O O O O O O Si O O Si O O O Si O O O Si O O O Si O O O O O Si O Si Si Si Si Si Si O O O O O Si Si O O O Si O O Si O Si Si O O Si O Si O O O O Si O O O O O Si O O O O Hf O O O O Hf O O Hf O Hf Hf O O O O O Hf O Hf O Hf O Hf Hf Hf O Hf O Hf O Hf O Hf O O Hf O O Hf O Hf O O O O O O Hf Hf Hf Hf O O O O Hf O O O O O O O O O Hf O O O O O P P O O O P O O O O Pr O P P O Pr O O O O P O O", "tags": "11010110011110111000000011111010111100011100100100101001100110111001000112222112122212121111211211121212221122211211221112111221122222221111221211111111111111111111111111", "positions_angstrom": [[6.641, 7.116, 12.06], [8.047, 0.878, 14.439], [9.562, 9.841, 6.445], [0.9, 6.155, 10.73], [8.583, 8.67, 5.837], [5.393, 8.11, 12.198], [3.931, 2.057, 10.962], [3.155, 3.699, 8.0], [9.185, 4.072, 5.74], [2.451, 5.824, 11.152], [2.223, 0.365, 9.934], [1.652, 2.036, 12.165], [7.754, 7.996, 9.625], [2.905, 9.26, 7.733], [3.87, 8.821, 10.154], [6.125, 3.16, 10.179], [2.6, 9.395, 9.338], [1.441, 1.63, 7.436], [7.373, 2.01, 5.92], [2.531, 6.176, 7.45], [7.741, 3.559, 6.371], [5.068, 5.57, 7.73], [2.299, 7.861, 5.51], [6.284, 1.317, 8.191], [2.045, 3.33, 13.09], [1.545, 2.842, 9.764], [9.33, 7.616, 9.75], [3.012, 7.095, 11.943], [9.386, 9.134, 14.215], [8.574, 0.166, 7.462], [7.663, 0.386, 10.924], [7.752, 3.458, 8.027], [3.88, 8.466, 11.764], [7.086, 2.441, 9.101], [5.447, 2.376, 11.464], [9.543, 0.199, 14.732], [7.122, 0.737, 6.935], [2.515, 6.272, 5.832], [0.587, 4.054, 7.456], [9.581, 0.074, 16.378], [8.194, 1.579, 9.951], [3.388, 5.548, 9.857], [2.121, 0.061, 5.532], [1.067, 1.28, 5.867], [9.216, 9.02, 12.581], [4.037, 5.784, 5.356], [10.129, 0.573, 5.532], [1.297, 8.485, 9.62], [3.575, 5.255, 8.284], [0.416, 9.106, 6.957], [8.004, 7.96, 12.558], [7.108, 8.424, 6.536], [10.528, 8.37, 11.932], [5.492, 5.781, 6.17], [1.964, 9.177, 6.407], [7.401, 9.484, 10.166], [6.307, 0.967, 11.603], [1.657, 3.068, 8.172], [7.347, 8.009, 8.095], [2.366, 1.777, 10.694], [6.926, 6.881, 10.475], [6.373, 9.893, 6.377], [3.257, 9.681, 12.582], [2.504, 4.529, 12.126], [0.266, 7.634, 10.485], [0.985, 2.749, 5.158], [1.237, 5.369, 5.284], [6.724, 5.949, 13.144], [6.233, 7.219, 5.904], [6.572, 4.59, 5.843], [0.334, 4.105, 5.855], [8.834, -0.028, 11.992], [6.772, 2.67, 15.556], [2.628, 7.935, 22.752], [0.865, 3.002, 24.567], [4.377, 6.821, 23.038], [6.122, 5.415, 22.552], [9.69, 7.209, 19.305], [2.632, 4.118, 18.744], [7.881, 0.195, 24.503], [6.262, 0.237, 20.31], [4.373, 3.006, 24.565], [0.871, 0.193, 24.509], [4.371, 1.57, 23.04], [8.226, 5.576, 18.247], [0.877, 6.818, 23.045], [9.418, 5.351, 20.348], [7.869, 3.004, 24.562], [10.458, 0.968, 18.483], [0.715, 9.53, 20.606], [0.895, 1.552, 20.92], [5.878, 8.816, 19.691], [9.619, 4.154, 24.14], [4.123, 5.39, 14.774], [6.152, 5.081, 20.529], [2.615, 0.158, 22.555], [9.678, 0.458, 20.469], [2.556, 6.734, 18.979], [4.441, 2.754, 18.538], [2.619, 4.153, 24.14], [2.542, 0.325, 20.418], [6.121, 2.686, 22.745], [1.031, 7.969, 19.451], [4.369, 5.445, 24.506], [0.867, 1.568, 23.038], [4.383, 8.254, 24.566], [7.75, 7.879, 19.172], [0.952, 6.384, 20.918], [6.122, 4.155, 24.134], [7.876, 8.254, 24.564], [6.127, 7.938, 22.743], [4.309, 7.819, 18.652], [10.545, 3.953, 19.538], [9.62, 5.414, 22.559], [2.812, 5.319, 20.384], [4.383, 0.961, 20.966], [9.63, 9.406, 24.136], [9.63, 7.936, 22.751], [4.485, 3.96, 20.419], [2.715, 1.609, 18.882], [8.306, 9.677, 19.729], [0.882, 8.251, 24.572], [6.365, 8.62, 15.004], [4.911, 3.497, 14.774], [1.152, 2.91, 18.342], [7.872, 1.57, 23.034], [6.13, 9.403, 24.135], [7.864, 4.182, 20.702], [2.982, 9.174, 19.359], [6.124, 0.161, 22.552], [7.868, 5.447, 24.512], [7.877, 6.821, 23.039], [4.374, 0.195, 24.508], [2.618, 2.682, 22.755], [9.625, 0.161, 22.548], [2.613, 5.41, 22.556], [2.956, 7.735, 14.895], [4.265, 2.966, 16.623], [4.401, 6.561, 20.782], [7.678, 6.722, 20.873], [0.871, 5.443, 24.517], [2.628, 9.404, 24.14], [7.911, 1.345, 20.941], [9.619, 2.688, 22.746], [1.581, 0.532, 16.645], [7.458, 8.382, 17.172], [3.115, 2.703, 14.136], [6.704, 1.204, 15.181], [0.689, 4.728, 15.44], [1.907, 5.618, 15.838], [0.886, 4.013, 14.064], [6.786, 0.196, 16.43], [3.318, 6.458, 15.554], [6.618, 5.409, 16.277], [0.46, 9.066, 17.782], [5.015, 9.096, 17.136], [5.366, 0.968, 14.523], [7.961, 6.803, 14.826], [6.045, 6.427, 18.643], [6.808, 5.29, 17.754], [6.342, 9.155, 16.4], [0.389, 0.764, 14.176], [2.702, 0.24, 14.405], [6.205, 4.06, 18.429], [9.948, 5.564, 15.34], [5.464, 3.205, 12.834], [0.622, 3.636, 16.527], [0.34, -0.003, 17.29], [3.968, 6.637, 16.925], [5.77, 1.31, 18.802]]}, "notes_on_the_results": {"known_limit": "Where our DFT code holds a lanthanide's 4f shell in the core, it uses pslibrary's PAW files with an added f projector. That projector was set by agreement with VASP, so a repeat in VASP isn't wholly independent. "}, "run_times": ["melt and quench of 2 cells with the learned potential PET-MAD, 64 runs (170 atoms): 2,153 to 7,219 s each on 4 vCPUs (AMD EPYC, Intel Xeon).", "r²SCAN relaxation in our DFT code, 128 runs (170 atoms): 154 to 1,458 s each on 16 vCPUs (AMD EPYC, Intel Xeon).", "HSE06 single point in our DFT code, 4 runs (170 atoms): 589 to 889 s each on 16 vCPUs (AMD EPYC, Intel Xeon)."]}